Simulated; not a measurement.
{"formula": "K2Na2F5", "space_group": "C2/m", "property": "electric field gradients and quadrupole couplings", "method": {"name": "r²SCAN", "program": "dft", "known_error": "In our tests on 74 crystals, none a known magnet or with a U, 83 quadrupole couplings lay typically 10% from the measured ones, but small ones can be far off, and in four salts with nearly degenerate d orbitals Fe's Mössbauer splittings were mostly 1.6 to 3 times too large."}, "notes": ["The gradients are for atoms at rest. Vzz is the tensor's principal value of largest size. A coupling is the size of eQVzz/h, for the isotope's tabulated quadrupole moment Q (Stone, IAEA, INDC(NDS)-0833, 2021). A site's number counts its element's sites in the structure's order.", "The gradients are those of the magnetic state, whose order, uneven filling of the orbitals or slight distortion can give a site a gradient or an asymmetry that the structure's symmetry forbids. Where it makes a site's atoms differ, the largest is given. An NQR line leaves out the hyperfine field of that order, which would split it.", "The remaining notes are on the crystal's structure and ground state.", "Where the moments lie on non-metals, the gap in r²SCAN can be far narrower than a hybrid functional's.", "r²SCAN can choose the wrong magnetic order, or give one to a crystal that really has none."], "caution": "Some of these results are doubtful; see the notes after them.", "values": {"sites": {"K": {"Vzz_1e21_V_per_m2": 2.45, "asymmetry": 0.82, "isotope": "39K", "quadrupole_coupling_size_MHz": 3.57, "highest_NQR_line_MHz": 1.98}, "Na": {"Vzz_1e21_V_per_m2": -0.62, "asymmetry": 0.36, "Vzz_axis": "at 72° to its shortest bond (to F)", "isotope": "23Na", "quadrupole_coupling_size_MHz": 1.55, "highest_NQR_line_MHz": 0.791}, "F1": {"Vzz_1e21_V_per_m2": 25.7, "asymmetry": 0.0}, "F2": {"Vzz_1e21_V_per_m2": 11.9, "asymmetry": 0.15}, "F3": {"Vzz_1e21_V_per_m2": -0.86, "asymmetry": 0.41}}}, "structure": {"cell": {"a": 11.268, "b": 4.866, "c": 5.786, "beta": 117.72}, "sites": [["K", "4i", 0.3862, 0, 0.1055], ["Na", "4i", 0.1361, 0, 0.4269], ["F", "2a", 0, 0, 0], ["F", "4i", 0.1189, 0, 0.7909], ["F", "4i", 0.3574, 0, 0.5877]], "relaxed_in": "r²SCAN", "starting_structure": "a calculated one from the Alexandria database"}, "ground_state": {"method": "r²SCAN", "program": "dft", "energy_above_hull_meV_per_atom": 62, "magnetic_order": "ferromagnetic", "kind_of_order_is_decided_in_this_method": false}, "notes_on_the_results": {"notes": ["Where the asymmetry is near 1, Vzz's sign and axis say little.", "The remaining notes are on the crystal's structure and ground state.", "The magnetic order is undecided, since the lowest states are too close to rank with confidence."]}, "run_times": {"this_property": ["r²SCAN single point with electric field gradients (9 atoms, 336 k-points, spin-polarised): 21 s on 16 vCPUs (Intel Xeon)."]}}